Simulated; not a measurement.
{"formula": "CaPt(BO3)2", "space_group": "R-3", "property": "phonon spectrum", "method": {"name": "harmonic phonons by finite displacements in r²SCAN", "program": "The DFT code for the forces and phonopy 4.13 for the interpolation, with our own scripts for the force constants and sums", "known_error": "In our tests of r²SCAN on insulators without moments, the highest optical frequency at Γ, without any longitudinal shift, was typically 1.3% from the measured one (91 crystals) and the entropy at 298 K 1.2% (62), with nine in ten within about 6 and 4%, but one soft polar mode was 30% too low."}, "notes": ["The force constants are from frozen waves at 4 distinct wavevectors, on a superlattice that is at least 9 Å across.", "The LO–TO splitting is from Born charges and ε∞ found by perturbation theory with r²SCAN.", "The optical frequencies at Γ are without the shift of the longitudinal modes.", "On a superlattice under 10 Å across the displacements may be off by 5% or more, since it has few of the long waves on which they rest.", "The sums over the modes are given whether or not the crystal survives to each temperature, and leave out anharmonicity and thermal expansion.", "An instability between the calculated wavevectors could be missed, as could a weak one to a uniform strain.", "The Debye temperature is that of a Debye spectrum with the same mean frequency, and can lie far from the usual one, which rests on the sound waves.", "The dispersion's lines are in the reciprocal axes of the conventional cell, and run from Γ up to the wave that doubles the primitive cell. A point with * is interpolated, which is least sure for the lowest branches, and can make a real mode imaginary. At ζ = 0 the longitudinal modes have their shift for that direction. On a superlattice under 10 Å across, a low mode with * can be off by half or more, as one was in our test of HfVGe.", "Wavevectors q are in the reciprocal axes of the conventional cell.", "The values leave out spin–orbit coupling.", "The remaining notes are on the crystal's structure and ground state.", "In our tests on compounds of Rh, Ir, Pd, Pt or Au with oxygen or a halogen, the gap in r²SCAN was typically 30 to 50% narrower than HSE06's, which may itself be too wide."], "values": {"has_imaginary_modes": false, "highest_frequency_cm-1": 1361, "optical_frequencies_at_gamma_cm-1": [181, 181, 231, 231, 241, 259, 259, 274, 286, 423, 423, 440, 440, 451, 467, 667, 667, 673, 673, 740, 741, 944, 956, 1216, 1216, 1283, 1283], "highest_longitudinal_frequency_at_gamma_cm-1": 1361, "frequencies_at_zone_boundary_cm-1": {"q = (0, 0, 3/2)": [72, 72, 116, 152, 152, 233, 233, 245, 276, 276, 286, 295, 416, 416, 445, 445, 465, 477, 666, 666, 674, 674, 752, 775, 946, 955, 1222, 1222, 1275, 1275], "q = (0, 1/2, 1)": [92, 116, 164, 173, 182, 207, 211, 240, 258, 276, 309, 321, 392, 407, 409, 421, 456, 465, 659, 672, 677, 692, 732, 745, 953, 961, 1233, 1239, 1277, 1349], "q = (1/2, 0, 1/2)": [105, 134, 146, 175, 194, 197, 212, 231, 261, 267, 295, 314, 404, 404, 416, 418, 466, 467, 660, 662, 684, 700, 731, 741, 952, 960, 1232, 1248, 1281, 1344]}, "dispersion_cm-1": {"(ζ, 0, 0)": {"ζ = 0": [0, 0, 0, 181, 204, 231, 231, 241, 259, 260, 274, 286, 423, 423, 440, 451, 467, 474, 667, 667, 673, 683, 740, 741, 944, 956, 1216, 1283, 1283, 1361], "ζ = 3/4*": [73, 98, 129, 165, 190, 210, 233, 246, 253, 278, 290, 307, 408, 416, 427, 434, 462, 465, 663, 669, 678, 680, 740, 750, 950, 951, 1236, 1259, 1282, 1308], "ζ = 3/2": [92, 116, 164, 173, 182, 207, 211, 240, 258, 276, 309, 321, 392, 407, 409, 421, 456, 465, 659, 672, 677, 692, 732, 745, 953, 961, 1233, 1239, 1277, 1349]}, "(ζ, ζ, 0)": {"ζ = 0": [0, 0, 0, 181, 204, 231, 231, 241, 259, 260, 274, 286, 423, 423, 440, 451, 467, 474, 667, 667, 673, 683, 740, 741, 944, 956, 1216, 1283, 1283, 1361], "ζ = 1/3*": [107, 144, 148, 171, 185, 205, 217, 231, 262, 287, 292, 303, 400, 403, 412, 423, 458, 460, 664, 672, 679, 688, 736, 737, 957, 957, 1233, 1267, 1283, 1320], "ζ = 1/2": [92, 116, 164, 173, 182, 207, 211, 240, 258, 276, 309, 321, 392, 407, 409, 421, 456, 465, 659, 672, 677, 692, 732, 745, 953, 961, 1233, 1239, 1277, 1349]}, "(0, 0, ζ)": {"ζ = 0": [0, 0, 0, 181, 181, 231, 231, 259, 259, 274, 285, 301, 423, 423, 440, 440, 467, 475, 667, 667, 673, 673, 741, 784, 944, 957, 1216, 1216, 1283, 1283], "ζ = 3/4*": [47, 47, 77, 168, 168, 231, 231, 261, 269, 269, 291, 294, 419, 419, 443, 443, 466, 476, 666, 666, 674, 674, 746, 780, 945, 956, 1219, 1219, 1279, 1279], "ζ = 3/2": [72, 72, 116, 152, 152, 233, 233, 245, 276, 276, 286, 295, 416, 416, 445, 445, 465, 477, 666, 666, 674, 674, 752, 775, 946, 955, 1222, 1222, 1275, 1275]}}, "density_of_states": {"bin_width_cm-1": 100, "percent_of_modes": [4, 14, 19, 5, 18, 0, 13, 7, 0, 7, 0, 0, 10, 3]}, "mean_frequency_cm-1": 542, "mean_frequency_by_element_cm-1": {"Ca": 218, "Pt": 203, "B": 893, "O": 536}, "debye_temperature_of_the_mean_frequency_K": 1040, "widest_gap_cm-1": 254, "branch_groups": [{"branches": 12, "range_cm-1": [0, 321], "kinetic_energy_percent": {"O": 51, "Ca": 23, "Pt": 21}}, {"branches": 6, "range_cm-1": [390, 477], "kinetic_energy_percent": {"O": 73, "B": 18}}, {"branches": 4, "range_cm-1": [659, 700], "kinetic_energy_percent": {"O": 91}}, {"branches": 2, "range_cm-1": [730, 784], "kinetic_energy_percent": {"B": 60, "O": 39}}, {"branches": 2, "range_cm-1": [944, 962], "kinetic_energy_percent": {"O": 99}}, {"branches": 4, "range_cm-1": [1216, 1361], "kinetic_energy_percent": {"B": 72, "O": 28}}], "zero_point_energy_meV_per_atom": 100.9, "vibrational_free_energy_meV_per_atom": {"50 K": 101, "100 K": 100, "200 K": 94, "298 K": 82, "600 K": 16, "1000 K": -121}, "vibrational_entropy_J_per_K_mol_atoms": {"50 K": 0.7, "100 K": 3.0, "200 K": 8.8, "298 K": 14.2, "600 K": 27.0, "1000 K": 38.4}, "isochoric_heat_capacity_J_per_K_mol_atoms": {"50 K": 1.7, "100 K": 5.5, "200 K": 11.5, "298 K": 15.4, "600 K": 21.0, "1000 K": 23.3}, "isochoric_specific_heat_at_298_K_J_per_g_K": 0.435, "mean_on_site_force_constant_N_per_m": {"Ca": 128, "Pt": 723, "B": 608, "O": 359}, "rms_displacement_along_one_axis_at_298_K_Å": {"Ca": 0.078, "Pt": 0.054, "B": 0.07, "O": 0.08}, "rms_displacement_along_one_axis_at_0_K_Å": {"Ca": 0.047, "Pt": 0.025, "B": 0.051, "O": 0.054}, "rms_displacement_by_axis_at_298_K_Å": {"Ca": {"c": 0.073, "perpendicular to c": 0.08}, "Pt": {"c": 0.062, "perpendicular to c": 0.049}, "B": {"c": 0.078, "perpendicular to c": 0.065}, "O": {"c": 0.094, "perpendicular to c": 0.072}}}, "structure": {"cell": {"a": 4.793, "c": 16.033}, "sites": [["Ca", "3a", 0, 0, 0], ["Pt", "3b", 0, 0, 0.5], ["B", "6c", 0, 0, 0.2349], ["O", "18f", 0.0266, 0.2989, 0.2397]], "relaxed_in": "r²SCAN", "starting_structure": "a calculated one, made by putting other elements into a structure from the Materials Project or the Crystallography Open Database and relaxing it with the learned potential PET-OMat"}, "ground_state": {"method": "r²SCAN", "program": "dft", "energy_above_hull_meV_per_atom": 10, "magnetic_order": "none"}, "notes_on_the_results": {"notes": ["The zone's boundary is listed only where a wave doubles the cell. The softest mode there has 65% of its kinetic energy on Pt and 29% on O, and moves the atoms mostly perpendicular to c."]}, "run_times": {"this_property": ["r²SCAN single point, 13 runs (10 atoms, 200 k-points): 8 to 20 s each on 4 vCPUs (AMD EPYC), summing to 3.5 min.", "r²SCAN single point, 38 runs (20 atoms, 100 k-points): 5 to 12 s each on 16 vCPUs (AMD EPYC), summing to 5.5 min.", "r²SCAN DFPT permittivity and Born charges with their ground state (10 atoms, 196 k-points, further k-points of its own for the field's response): 7 s on 16 vCPUs (AMD EPYC).", "phonopy, phonon spectrum and thermal properties from given force constants (10 atoms): 6 s on 4 vCPUs (AMD EPYC).", "phonopy, phonon density of states from given force constants (10 atoms): 3 s on 4 vCPUs (AMD EPYC).", "phonopy, phonon dispersion from given force constants (10 atoms): 2 s on 4 vCPUs (AMD EPYC).", "Together these used 1.8 vCPU-hours."]}}